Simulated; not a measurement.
{"formula": "CuNiF4", "space_group": "Cmmm", "property": "lattice thermal conductivity", "of": {"temperature_K": 300}, "method": {"name": "harmonic phonons by finite displacements in r²SCAN+U", "program": "Our DFT code for the forces and phonopy 4.13 for the interpolation, with our own scripts for the force constants and sums", "known_error": "In our tests of r²SCAN, 11 of 136 crystals with a measured structure had an imaginary mode, and in 7 crystals whose lowest mode was at 20i to 73i cm⁻¹, VASP's lay within 9 cm⁻¹ of it."}, "notes": ["Its magnetic state has less symmetry than its space group, as has any distortion that comes with it, which can split modes, and where it makes two kinds of one named point, the softer is listed.", "Wavevectors q are in the reciprocal axes of the conventional cell.", "The remaining notes are on the crystal's structure and ground state.", "r²SCAN+U can choose the wrong magnetic order, or give one to a crystal that really has none."], "caution": "Some of these results are doubtful; see the notes after them.", "values": {"conductivity_W_per_m_K": null}, "structure": {"cell": {"a": 6.375, "b": 6.592, "c": 3.17}, "sites": [["Cu", "2a", 0, 0, 0], ["Ni", "2c", 0.5, 0, 0.5], ["F", "4g", 0.2981, 0, 0], ["F", "4j", 0, 0.2029, 0.5]], "relaxed_in": "r²SCAN+U (U = 2.4 eV on Ni)", "starting_structure": "a calculated one from the Open Quantum Materials Database"}, "ground_state": {"method": "r²SCAN+U", "program": "our DFT code", "energy_above_hull_meV_per_atom": 28, "magnetic_order": "ferrimagnetic"}, "notes_on_the_results": {"notes": ["No conductivity was calculated, since the Boltzmann equation needs every phonon to be real.", "There are imaginary modes at 4 of the 10 wavevectors that were calculated. The lowest calculated mode is 168i cm⁻¹ at the zone-boundary point q = (1, 0, 0). It has 100% of its kinetic energy on F, and moves the atoms mostly along c. F moves furthest. So the crystal would distort at 0 K, unless zero-point motion prevents it. Heat can make such a structure stable, which harmonic phonons can't show.", "The remaining notes are on the crystal's structure and ground state.", "The crystal's relaxation began in space group P2/m with 6 atoms in the primitive cell, and ended within 0.03 Å of the higher symmetry of space group Cmmm.", "Another structure of this formula, one built by analogy with a form of LiCoF₄, in space group P2_1/c, lies 21 meV per atom below the crystal.", "The crystal has moments on Cu, which has no U, and in our tests on such compounds the gap in r²SCAN+U was typically a third of HSE06's."]}, "run_times": {"this_property": ["Our DFT code, r²SCAN+U single point, 77 runs (spin-polarised): from 12 s (6 atoms, 800 k-points) to 2.9 min (24 atoms, 200 k-points) on 16 vCPUs, summing to 82 min.", "Our DFT code, PBEsol+U single point, 4 runs (6 atoms, spin-polarised): from 7 s to 11 s (both of those: 128 k-points) on 4 vCPUs (Intel Xeon), summing to 33 s.", "Our DFT code, PBEsol+U search for the lowest filling of the orbitals, 2 runs (6 atoms, 48 k-points, spin-polarised, light settings): 6 to 20 s each on 4 vCPUs (Intel Xeon).", "Our DFT code, PBEsol+U relaxation (6 atoms, 128 k-points, spin-polarised, 6 steps): 22 s on 4 vCPUs (Intel Xeon).", "Our DFT code, PBEsol+U relaxation (6 atoms, 512 k-points, spin-polarised, 2 steps): 9 s on 16 vCPUs (Intel Xeon).", "Our DFT code, PBEsol+U single point with band energies, 3 runs (6 atoms, 512 k-points, spin-polarised): from 21 s (bands at 9 k-points) to 36 s (bands at 261 k-points) on 4 vCPUs (Intel Xeon), summing to 81 s.", "Our DFT code, PBEsol+U DFPT permittivity and Born charges with their ground state (6 atoms, 210 k-points, further k-points of its own for the field's response, spin-polarised): 20 s on 16 vCPUs (Intel Xeon).", "phonopy, phonon spectrum and thermal properties from given force constants (6 atoms): 2 s on 4 vCPUs (AMD EPYC).", "phonopy, phonon density of states from given force constants (6 atoms): 2 s on 4 vCPUs (AMD EPYC).", "Together these used 22 vCPU-hours."]}}